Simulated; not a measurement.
{"formula": "Mn(N2H5)Cl3·2H2O", "space_group": "P2_1/c", "property": "magnetic ground state among collinear orders", "method": {"name": "r²SCAN+U+rVV10 (U = 1.7 eV on Mn)", "program": "dft", "known_error": "On oxides and halides with a U in our tests, it told rightly whether a magnet has a net moment or is an antiferromagnet in 158 of 184, missed measured ordered moments by 0.3 μB on average, and gave an order to 10 of 11 that really have none. Its competing phases and elements may have used any of our builds. Put on one zero, their energies agreed within 0.13 meV per atom in nine of ten, but about one magnetic run in fifty ended in another state."}, "notes": ["The moments are spins alone, and a site's is that within a sphere whose radius is about 0.4 of its atom's shortest bond.", "In our tests on oxides of divalent Mn or Ni, the gap in r²SCAN with a U was mostly too narrow, by up to 1.8 eV."], "caution": "Some of these results are doubtful; see the notes after them.", "structure": {"cell": {"a": 5.433, "b": 13.735, "c": 11.071, "beta": 116.49}, "sites": [["N", "4e", 0.0193, 0.0157, 0.2853], ["N", "4e", 0.0185, 0.5751, 0.7196], ["H", "4e", 0.0763, 0.0651, 0.8845], ["H", "4e", 0.0898, 0.1279, 0.7572], ["H", "4e", 0.0937, 0.7091, 0.1311], ["H", "4e", 0.1198, 0.0009, 0.3866], ["H", "4e", 0.1825, 0.5284, 0.2369], ["H", "4e", 0.2063, 0.2162, 0.4753], ["H", "4e", 0.2469, 0.7467, 0.459], ["H", "4e", 0.2175, 0.5985, 0.7482], ["H", "4e", 0.3468, 0.6459, 0.4289], ["Mn", "4e", 0.222, 0.1517, 0.2401], ["O", "4e", 0.0879, 0.2275, 0.3791], ["O", "4e", 0.1846, 0.6824, 0.4191], ["Cl", "4e", 0.3392, 0.6127, 0.0555], ["Cl", "4e", 0.3551, 0.0504, 0.0947], ["Cl", "4e", 0.3911, 0.1885, 0.6944]], "relaxed_in": "r²SCAN+U+rVV10 (U = 1.7 eV on Mn)", "starting_structure": "a measured one from the Crystallography Open Database"}, "values": {"magnetic_order": "antiferromagnetic", "kind_of_order_is_decided_in_this_method": false, "net_moment_μB_per_formula_unit": 0.0, "site_moments_μB": {"Mn": [4.25, -4.25]}, "list_of_orders": [{"order": "spins opposed in all of the Mn–Mn pairs at 5.43 Å, all at 6.16 Å, none at 6.33 Å and none at 6.37 Å", "energy_meV_per_magnetic_atom": -0.5}, {"order": "spins opposed in all of the Mn–Mn pairs at 5.43 Å, none at 6.16 Å, none at 6.33 Å and all at 6.37 Å", "energy_meV_per_magnetic_atom": -0.5}, {"order": "the ground state's order (spins opposed in none of the Mn–Mn pairs at 5.43 Å, none at 6.16 Å, all at 6.33 Å and none at 6.37 Å)", "energy_meV_per_magnetic_atom": -0.4}, {"order": "spins opposed in all of the Mn–Mn pairs at 5.43 Å, half at 6.16 Å, none at 6.33 Å and half at 6.37 Å", "energy_meV_per_magnetic_atom": -0.3}, {"order": "parallel spins", "energy_meV_per_magnetic_atom": 0}]}, "ground_state": {"method": "r²SCAN+U+rVV10", "program": "dft", "energy_above_hull_meV_per_atom": 83}, "notes_on_the_results": {"notes": ["By their coarse meshes of k-points, the list's energies can be several meV off.", "The lowest orders that were compared lie within 1 meV per magnetic atom of each other, so in this method the crystal would order only below about 10 K, if at all, unless other pairs of spins couple more strongly.", "The magnetic order is undecided, since the lowest states are too close to rank with confidence. One of them has a net moment of 2.5 μB per formula unit, and the values are for another. Spins are parallel out to 6.16 Å, and opposed in all of the Mn–Mn pairs at 6.33 Å and in none at 6.37 Å. The spins form alternating (1 0 −2) layers, 2.2 to 2.4 Å apart.", "This is the lowest state found from 13 collinear starts. The list's distances and energies, per Mn, are from rougher runs with fewer k-points, on the structure relaxed from parallel spins. With the full k-points, and relaxed only where that promised a gain, this state lies 0.4 meV per Mn below parallel spins. Relaxing this order promised next to no gain, so its structure is the one to which the parallel start relaxed. The order that is lowest in the list has no final run to set against this one, so the pattern of the opposed spins is in doubt. The gap depends on the order: in r²SCAN+U+rVV10 and on the same k-points, another state, with a net moment of 2.5 μB per formula unit, has a gap that is 0.20 eV narrower. In the rougher runs, an opposed order at −0.5 meV per Mn has a gap in r²SCAN+U+rVV10 that is 0.28 eV wider than parallel spins'. The list leaves out further states, from −0.3 up."]}}